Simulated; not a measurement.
{"material": "amorphous Ga₂₉Sn₂₈In₂₂Zn₂₁ oxide", "family": "amorphous oxide semiconductors", "design": {"base": "Zn", "second": "Sn", "second_percent": 28, "third": "Ga", "third_percent": 29, "fourth": "In", "fourth_percent": 22}, "nominal_atomic_percent": {"Ga": 11.44, "In": 8.68, "O": 60.55, "Sn": 11.05, "Zn": 8.28}, "method": "One cell of this glass, which learned potentials quenched from the melt and DFT then relaxed. One cell's values scatter about the glass's. Springs kept the hot anions from pairing. So fast a quench leaves more disorder than a real glass has, and the composition may really crystallise or unmix. VASP then calculated the cells in r²SCAN+rVV10 at one k-point, without spin. A cell counts as relaxed if no force is over 0.15 eV/Å. A learned potential proposes how the ions follow a strain or a field, and directions in which it slides are pinned. That can leave one cell's modulus a fifth too high. The moduli are Voigt's averages, an upper bound. Neighbours are counted within 1.32 times the cation's usual distance to its three nearest anions, and their means are over the cations. The mean bond length averages each kind of bond's median. The formation energy is from the elements' crystals and molecules, whose runs had their own cutoff and k-meshes, with no correction. The electrons' responses are plain r²SCAN's. ε∞ is from our DFT code, by perturbation theory on a 3×3×3 mesh, with the cells as VASP had relaxed them. The ions' part of κ is VASP's, with Born charges from a finite field at one k-point. The spectrum is VASP's, of independent electrons on a 3×3×3 mesh, with the empty bands raised by HSE06's shift. Tauc's line is fitted where α is 30,000 to 200,000 per cm, and no gap is given where it ends well below the cells' lowest transitions. The index is at 633 nm, from our DFT code's ε∞, with that spectrum's dispersion.", "check_against_measurements": {"summary": "Against measurements on dense films and bulk glasses of oxides and oxynitrides, this method's mean error, and its root-mean-square error in a change, were: density 1% low and 5% (45 cases); Young's modulus 18% low and 21% (29 cases); index 1% high and 3% (34 cases); dielectric constant κ 3% low and 37% (76 cases); Tauc gap 13% low and 23% (31 cases, and 1 with no value). Over amorphous materials of all sorts, they were 1% high and 2% for 50 bond lengths, and 1% high and 13% for 53 coordination numbers. No formation energy or thermal conductivity was compared. Those cases had ε∞ from VASP's finite field at one k-point, so the index and κ with our DFT code's ε∞ haven't been compared with measurements.", "properties": {"density": {"bar": "met", "least_change_taken_as_resolved": "12%"}, "Young's modulus": {"bar": "missed, with an error in a change of 21% (23% among films), against a bar of 11% and 64% for predicting no change", "least_change_taken_as_resolved": "26%"}, "refractive index": {"bar": "missed, with an error in a change of 4.1% among films, against a bar of 3.5% and 19% for predicting no change", "least_change_taken_as_resolved": "7%"}, "dielectric constant κ": {"bar": "missed, with an error in a change of 37% (45% among films), against a bar of 15% and 90% for predicting no change", "least_change_taken_as_resolved": "57%"}, "mean bond length": {"bar": "missed, with an error in a change of 2.7% among films, against a bar of 2% and 22% for predicting no change", "least_change_taken_as_resolved": "4%"}, "mean coordination number": {"bar": "missed, with an error in a change of 13% (15% among films), against a bar of 10% and 69% for predicting no change", "least_change_taken_as_resolved": "17%"}}}, "atoms_in_the_cell": {"Ga": 11, "In": 9, "O": 60, "Sn": 11, "Zn": 8}, "density_g_per_cm3": 6.287, "youngs_modulus_gpa": 100.654, "mean_coordination": 5.128, "mean_bond_length_angstrom": 2.039, "formation_energy_ev_per_atom": -1.802, "static_dielectric_constant": 18.272, "refractive_index": 2.118, "bulk_modulus_gpa": 102.498, "shear_modulus_gpa": 37.661, "electronic_dielectric_constant": 4.256, "hse06_gap_between_levels_at_gamma_ev": 2.291, "failures": [], "structure_from_the_learned_potential": {"cubic_cell_side_angstrom": 10.708, "positions_angstrom": {"Ga": [[4.914, 5.694, 1.212], [9.438, 1.791, 2.197], [10.099, 8.373, 10.28], [4.092, 5.376, 4.264], [8.062, 1.87, 6.116], [0.144, 3.11, 10.379], [7.357, 4.562, 2.581], [2.716, 3.412, 6.262], [9.92, 9.524, 2.45], [10.638, 2.678, 7.298], [6.992, 4.309, 8.24]], "In": [[1.467, 0.48, 0.013], [3.876, 8.39, 9.982], [4.693, 6.044, 7.598], [1.713, 5.856, 0.414], [7.064, 8.024, 0.665], [9.145, 5.583, 10.503], [3.322, 3.605, 9.569], [1.059, 6.734, 4.377], [6.444, 7.494, 4.271]], "O": [[7.057, 9.611, 5.075], [9.816, 2.443, 8.895], [9.362, 3.105, 6.024], [10.363, 1.564, 0.634], [10.236, 10.136, 9.495], [4.751, 7.035, 5.462], [6.724, 3.043, 6.867], [3.866, 7.916, 7.943], [7.928, 0.548, 7.357], [7.326, 4.749, 4.367], [2.682, 5.604, 9.016], [5.222, 6.185, 2.986], [0.677, 7.796, 8.878], [1.825, 9.731, 6.191], [3.429, 10.274, 0.658], [7.246, 1.166, 10.382], [2.364, 5.24, 3.577], [2.7, 8.03, 3.927], [8.011, 6.059, 1.627], [1.737, 2.364, 9.829], [10.249, 10.249, 4.228], [10.23, 7.883, 3.45], [5.755, 9.293, 10.38], [4.018, 4.683, 6.05], [4.529, 2.232, 0.001], [5.528, 1.002, 2.099], [6.839, 5.866, 7.384], [4.575, 3.529, 3.811], [5.22, 0.468, 8.5], [5.493, 6.782, 10.627], [5.152, 4.188, 8.697], [2.386, 2.363, 2.047], [7.865, 4.187, 9.778], [10.64, 6.894, 0.723], [8.589, 7.358, 9.528], [6.416, 8.839, 2.622], [9.658, 8.82, 6.949], [1.188, 4.049, 7.109], [2.584, 0.034, 3.602], [1.825, 6.869, 6.297], [8.512, 0.23, 2.462], [6.72, 8.421, 7.792], [10.451, 5.108, 3.907], [2.879, 7.613, 0.977], [8.209, 7.155, 5.309], [8.401, 3.236, 1.849], [0.457, 4.266, 1.312], [4.473, 10.094, 6.159], [6.976, 1.62, 4.627], [1.971, 2.565, 4.855], [3.381, 2.26, 7.516], [0.196, 4.906, 9.591], [3.439, 4.65, 0.843], [0.806, 9.713, 1.451], [8.939, 8.856, 0.982], [2.218, 10.176, 8.932], [9.735, 5.864, 7.119], [10.638, 2.07, 3.535], [0.411, 0.956, 6.736], [5.926, 4.04, 1.465]], "Sn": [[2.6, 9.248, 2.292], [0.919, 5.953, 7.925], [3.307, 8.401, 5.937], [1.192, 3.594, 3.132], [4.295, 2.731, 2.0], [6.313, 10.102, 7.004], [0.559, 9.669, 7.794], [5.394, 0.451, 10.688], [8.317, 7.311, 7.436], [1.083, 0.682, 4.754], [6.765, 0.016, 3.381]], "Zn": [[6.072, 3.379, 4.969], [9.051, 5.008, 5.366], [5.27, 2.289, 7.859], [8.824, 0.806, 9.333], [9.212, 8.876, 5.079], [7.174, 2.916, 0.328], [3.322, 0.304, 7.591], [9.764, 6.319, 2.453]]}}, "structure_relaxed_by_dft": {"cubic_cell_side_angstrom": 10.662, "positions_angstrom": {"Ga": [[4.876, 5.66, 1.112], [9.365, 1.794, 2.215], [10.075, 8.38, 10.291], [4.086, 5.37, 4.214], [8.04, 1.849, 6.069], [0.095, 3.112, 10.316], [7.224, 4.564, 2.587], [2.754, 3.407, 6.219], [9.862, 9.489, 2.454], [10.606, 2.697, 7.26], [7.01, 4.261, 8.224]], "In": [[1.538, 0.6, 0.154], [3.694, 8.45, 9.859], [4.754, 6.053, 7.61], [1.697, 5.833, 0.42], [6.99, 7.966, 0.625], [9.111, 5.589, 10.49], [3.29, 3.591, 9.472], [1.028, 6.686, 4.377], [6.466, 7.406, 4.213]], "O": [[7.078, 9.543, 5.047], [9.711, 2.481, 8.831], [9.331, 3.104, 5.967], [10.3, 1.566, 0.645], [10.183, 10.11, 9.462], [4.763, 6.997, 5.392], [6.716, 2.996, 6.861], [3.867, 7.909, 7.855], [7.924, 0.514, 7.315], [7.204, 4.769, 4.382], [2.716, 5.613, 8.965], [5.217, 6.14, 2.899], [0.74, 7.783, 8.887], [1.872, 9.718, 6.215], [3.406, 10.261, 0.73], [7.215, 1.141, 10.338], [2.34, 5.216, 3.541], [2.689, 7.959, 3.905], [7.919, 6.061, 1.64], [1.684, 2.372, 9.722], [10.232, 10.214, 4.224], [10.191, 7.851, 3.445], [5.63, 9.209, 10.344], [4.085, 4.656, 6.02], [4.43, 2.17, 10.62], [5.496, 1.004, 2.075], [6.866, 5.816, 7.349], [4.524, 3.505, 3.759], [5.21, 0.42, 8.453], [5.496, 6.685, 10.449], [5.16, 4.163, 8.682], [2.321, 2.285, 1.983], [7.856, 4.178, 9.785], [10.595, 6.882, 0.769], [8.578, 7.347, 9.491], [6.322, 8.796, 2.602], [9.672, 8.765, 6.927], [1.224, 4.05, 7.076], [2.593, 10.661, 3.614], [1.835, 6.854, 6.263], [8.45, 0.23, 2.489], [6.696, 8.353, 7.755], [10.383, 5.066, 3.895], [2.89, 7.567, 0.953], [8.212, 7.106, 5.286], [8.345, 3.26, 1.899], [0.426, 4.245, 1.3], [4.493, 10.063, 6.058], [6.89, 1.608, 4.617], [1.996, 2.556, 4.815], [3.395, 2.243, 7.48], [0.215, 4.921, 9.554], [3.388, 4.592, 0.831], [0.799, 9.661, 1.44], [8.85, 8.828, 0.999], [2.264, 10.135, 8.968], [9.729, 5.829, 7.103], [10.593, 2.048, 3.537], [0.431, 0.963, 6.733], [5.862, 3.982, 1.411]], "Sn": [[2.59, 9.178, 2.291], [0.95, 5.955, 7.892], [3.326, 8.366, 5.875], [1.166, 3.571, 3.106], [4.237, 2.706, 1.953], [6.298, 10.036, 6.96], [0.586, 9.648, 7.806], [5.369, 0.429, 10.647], [8.319, 7.276, 7.413], [1.105, 0.685, 4.754], [6.692, 0.003, 3.378]], "Zn": [[5.965, 3.369, 5.012], [8.97, 4.999, 5.345], [5.279, 2.253, 7.889], [8.774, 0.8, 9.254], [9.171, 8.865, 5.073], [7.167, 2.884, 0.351], [3.31, 0.292, 7.521], [9.662, 6.289, 2.481]]}}, "run_times": ["r²SCAN response to a field in our DFT code, 4 runs (99 to 101 atoms): 26 to 34 s each on one H100."]}